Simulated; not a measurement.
{"formula": "NiTe2", "space_group": "C2/m", "property": "sound speeds, the Debye temperature, and rough estimates of the thermal conductivity", "method": {"name": "Christoffel's equation for sound, starting from the crystal as relaxed in PBE+U (U = 6.2 eV on Ni)", "program": "dft", "run_in": "PBE+U", "by_quantity": ["Debye temperature, longitudinal speed of sound, transverse speed of sound: PBE+U, from the elastic constants"], "in_general": "The elastic constants, from strained cells in the ground state's own method, give the speeds and the Debye temperature. Cahill's model gives the conductivity of a glass, and Slack's formula a rough one for the crystal, with no scattering calculated and the anharmonicity guessed from Poisson's ratio. In our test on 51 measured crystals, with r²SCAN's elastic constants, Slack's was typically off by a factor of 2.6, either way. The ground state's own program gives the stresses. Our own scripts fit the elastic constants to them, and apply the published formulas."}, "structure": {"cell": {"a": 7.19, "b": 4.178, "c": 5.97, "beta": 113.39}, "sites": [["Ni", "2a", 0, 0, 0], ["Te", "4i", 0.4246, 0, 0.2446]], "relaxed_in": "PBE+U (U = 6.2 eV on Ni)", "starting_structure": "a measured one from the Crystallography Open Database"}, "values": {"longitudinal_sound_speed_of_a_polycrystal_in_km/s": 3.15, "shear_sound_speed_of_a_polycrystal_in_km/s": 1.51, "Debye_mean_of_the_sound_speeds_in_km/s": 1.64, "highest_sound_speed_in_any_direction_in_km/s": 4.56, "lowest_sound_speed_in_any_direction_in_km/s": 1.13, "acoustic_impedance_of_a_polycrystal_in_MRayl": 20.0, "Debye_temperature_from_the_elastic_constants_in_K": 162, "least_lattice_thermal_conductivity_at_300_K_by_Cahill's_model_in_W/(m_K)": 0.37, "lattice_thermal_conductivity_at_300_K_by_Slack's_formula_in_W/(m_K)": null}, "notes_on_the_results": {"notes": ["Sound, from the elastic constants by the DFT code's PBE+U: in a polycrystal 3.15 km/s lengthwise and 1.51 in shear, from a bulk modulus of 43.6 GPa, a shear modulus of 14.5 GPa and a density of 6.33 g/cm³. Its acoustic impedance is 20.0 MRayl.", "The three waves' speeds in km/s are 2.88, 1.46 and 1.27 along a; 3.17, 1.47 and 1.13 along b; 4.37, 1.62 and 1.21 along c. Over all directions they range from 1.13 to 4.56.", "Debye temperature: 162 K, from a mean speed of 1.64 km/s, which is over the single crystal's directions and weights the slowest waves most.", "Cahill's model gives 0.37 W/(m K) at 300 K for the conductivity that its lattice would have as a glass, which is roughly the least that it could have.", "In PBE+U it is a metal, whose electrons carry and scatter heat, so Slack's estimate is left out."]}, "run_times": {"this_calculation": ["PBE+U relaxation in a fixed cell for the elastic constants, 9 runs (6 atoms, 2,025 k-points, spin-polarised): from 2.5 min (3 steps) to 22 min (5 steps) on 16 vCPUs, summing to 71 min."]}}